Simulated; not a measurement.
{"formula": "Ca3MgNi14", "space_group": "R3m", "property": "plasma frequency and Fermi velocity", "method": {"name": "r²SCAN", "program": "The DFT code and BoltzTraP2 26.3.1", "known_error": "In our tests on 28 metals, its plasma frequencies missed the measured ones by 13% in the median and were mostly too high, most of all in the magnets Fe and FeSn, at 1.7 and 2.6 times the measured."}, "notes": ["BoltzTraP2 interpolated the bands from 1914 irreducible k-points. The sums over the Fermi surface are at 300 K, without spin–orbit coupling. The plasma frequency is Drude's, unscreened. All electrons are taken to have one mean free path λ, which isn't calculated. Correlations that make electrons heavier are left out.", "These are the figures of the magnetic order that is given, and can change much with that order.", "The remaining notes are on the crystal's structure and ground state.", "r²SCAN can give a metal moments that are too large, or that the real one lacks, and can choose the wrong order."], "structure": {"cell": {"a": 4.893, "c": 35.291}, "sites": [["Ca", "3a", 0, 0, 0], ["Ca", "3a", 0, 0, 0.0983], ["Ca", "3a", 0, 0, 0.2034], ["Mg", "3a", 0, 0, 0.2978], ["Ni", "3a", 0, 0, 0.4279], ["Ni", "3a", 0, 0, 0.5384], ["Ni", "3a", 0, 0, 0.6495], ["Ni", "3a", 0, 0, 0.761], ["Ni", "3a", 0, 0, 0.8723], ["Ni", "9b", 0.166, 0.834, 0.3732], ["Ni", "9b", 0.1669, 0.8331, 0.4834], ["Ni", "9b", 0.1665, 0.8335, 0.5936]], "relaxed_in": "r²SCAN", "starting_structure": "a calculated one from the Materials Project"}, "values": {"plasma_frequency_eV": 3.02, "rms_fermi_velocity_1e5_m_per_s": 2.6, "resistivity_times_mean_free_path_1e-16_ohm_m2": 16.2, "lowest_plasma_frequency_eV": 2.36, "highest_plasma_frequency_eV": 3.31, "resistivity_times_mean_free_path_along_best_axis_1e-16_ohm_m2": 14.2, "resistivity_times_mean_free_path_along_worst_axis_1e-16_ohm_m2": 22.6, "spin_polarisation_of_current_percent": 16}, "ground_state": {"method": "r²SCAN", "program": "dft", "energy_above_hull_meV_per_atom": 0, "magnetic_order": "ferromagnetic"}, "notes_on_the_results": {"notes": ["The plasma frequency is 3.31 eV in the ab plane and 2.36 along c, with a root mean square of 3.02.", "The resistivity times λ is 14.2 × 10⁻¹⁶ Ω m² in the ab plane and 22.6 along c, with a harmonic mean of 16.2.", "The mean plasma frequency is 2.30 eV for the majority spin and 1.96 eV for the minority spin, which add in squares. In these sums the two spins have 0.17 and 0.53 states per eV and atom, with root-mean-square velocities of 3.97 and 1.94 × 10⁵ m/s. With one relaxation time, the current's spin polarisation is 16%, in favour of the majority spin."]}, "run_times": {"this_property": ["r²SCAN single point with band energies, 21 runs (18 atoms, 400 k-points, spin-polarised): from 52 s (bands at 104 k-points) to 3.5 min (bands at 274 k-points) on 16 vCPUs, summing to 44 min.", "BoltzTraP2, band interpolation and Boltzmann transport, 5 runs (18 atoms, 28 bands): from 6 s (48 irreducible k-points) to 31 s (1,914 irreducible k-points) on 4 vCPUs (Intel Xeon), summing to 65 s.", "Together these used 12 vCPU-hours."]}}